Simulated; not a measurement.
{"formula": "TaAs", "space_group": "I4_1md", "property": "Seebeck coefficient against doping and temperature", "of": {"carriers": "electrons"}, "method": {"name": "Boltzmann equation at a constant relaxation time, on r²SCAN's bands with spin–orbit coupling", "program": "Our DFT code and BoltzTraP2 26.3.1", "known_error": "In our tests on six undoped semimetals at 300 K, it had the wrong sign in four, and missed the measured coefficients by 9 to 177 μV/K. In our tests on 18 doped crystals with gaps under 1 eV in r²SCAN, it missed 76 measured coefficients by 24 μV/K in the median, and nine in ten by under 100."}, "notes": ["BoltzTraP2 interpolated the bands from 713 k-points that symmetry leaves distinct, and misses further points near the edges by about 3 meV.", "Each mass is that of one parabolic band with as many electrons and the same conductivity or Seebeck coefficient. Those are of the electrons alone, and count the undoped crystal's own among them.", "The values without an axis are for grains of all orientations side by side.", "While one sign of carrier conducts, the coefficient depends on how the relaxation time changes with energy, and not on its length. The second set of values has scattering in proportion to the density of states, which in doped crystals missed measurements by more, nearly always falling short, and sometimes had the wrong sign. Among undoped semimetals it had the measured sign in CoSi, NbP, NbAs and TaAs, but on r²SCAN's bands not in Fe₂VAl.", "Doping only moves the Fermi level in the static crystal's bands, which is crude at 10²¹ per cm³. Phonon drag and polarons are left out, and whether the crystal can be so doped or so heated isn't calculated."], "caution": "Some of these results are doubtful; see the notes after them.", "structure": {"cell": {"a": 3.442, "c": 11.713}, "sites": [["Ta", "4a", 0, 0, 0], ["As", "4a", 0, 0, 0.4174]], "relaxed_in": "r²SCAN", "starting_structure": "a calculated one from the Materials Project"}, "values": {"net_doping_per_cm3": [1e+18, 1e+19, 1e+20, 1e+21], "seebeck_coefficient_microvolt_per_K": {"300 K": [3, -11, -108, -66], "600 K": [-17, -22, -67, -107], "900 K": [-22, -24, -47, -117]}, "seebeck_coefficient_with_scattering_by_density_of_states_microvolt_per_K": {"300 K": [63, 60, 14, -19], "600 K": [53, 53, 49, -17], "900 K": [41, 41, 41, 4]}, "seebeck_coefficient_by_axis_microvolt_per_K": {"a": {"300 K": [10, -4, -102, -66], "600 K": [-10, -14, -59, -106], "900 K": [-15, -17, -39, -114]}, "c": {"300 K": [-35, -51, -135, -65], "600 K": [-57, -62, -106, -112], "900 K": [-57, -59, -83, -132]}}, "conductivity_over_relaxation_time_1e18_per_ohm_m_s": {"300 K": [12, 12, 16, 84], "600 K": [25, 25, 27, 75], "900 K": [39, 39, 39, 72]}, "conductivity_over_relaxation_time_by_axis_1e18_per_ohm_m_s": {"a": {"300 K": [16, 16, 20, 100], "600 K": [32, 32, 33, 90], "900 K": [48, 48, 49, 86]}, "c": {"300 K": [5.7, 5.8, 8.9, 51], "600 K": [12, 12, 14, 46], "900 K": [19, 19, 20, 43]}}, "undoped_seebeck_coefficient_microvolt_per_K": {"300 K": 5, "600 K": -17, "900 K": -22}, "undoped_seebeck_coefficient_with_scattering_by_density_of_states_microvolt_per_K": {"300 K": 63, "600 K": 53, "900 K": 41}, "undoped_seebeck_coefficient_by_axis_microvolt_per_K": {"a": {"300 K": 12, "600 K": -9, "900 K": -15}, "c": {"300 K": -33, "600 K": -57, "900 K": -57}}, "undoped_conductivity_over_relaxation_time_1e18_per_ohm_m_s": {"300 K": 12, "600 K": 25, "900 K": 39}, "undoped_conductivity_over_relaxation_time_by_axis_1e18_per_ohm_m_s": {"a": {"300 K": 16, "600 K": 32, "900 K": 48}, "c": {"300 K": 5.7, "600 K": 12, "900 K": 19}}, "undoped_carriers_of_each_sign_per_cm3": {"300 K": 3.5e+19, "600 K": 1.1e+20, "900 K": 2.2e+20}, "fermi_level_above_the_conduction_band_bottom_eV": {"300 K": [0.02, 0.02, 0.06, 0.18], "600 K": [0.0, 0.0, 0.03, 0.16], "900 K": [-0.02, -0.02, 0.0, 0.13]}, "conductivity_mass_in_electron_masses": {"300 K": [0.21, 0.21, 0.22, 0.34], "600 K": [0.29, 0.29, 0.3, 0.38], "900 K": [0.38, 0.38, 0.38, 0.44]}, "seebeck_mass_in_electron_masses": {"300 K": [1.6, 1.6, 1.8, 2.3], "600 K": [2.0, 2.0, 2.0, 2.2], "900 K": [2.1, 2.1, 2.1, 2.1]}, "highest_power_factor_over_relaxation_time_1e10_W_per_m_K2_s": {"300 K": 42, "600 K": 87, "900 K": 99}, "doping_at_that_power_factor_per_cm3": {"300 K": 5e+20, "600 K": 9e+20, "900 K": 1e+21}, "seebeck_coefficient_at_that_power_factor_microvolt_per_K": {"300 K": -93, "600 K": -110, "900 K": -117}, "with_a_coefficient_of_at_least_100_microvolt_per_K": {"highest_power_factor_over_relaxation_time_1e10_W_per_m_K2_s": {"300 K": 42}, "doping_at_that_power_factor_per_cm3": {"300 K": 4e+20}, "seebeck_coefficient_at_that_power_factor_microvolt_per_K": {"300 K": -101}}, "overlap_of_these_bands_eV": 0.04}, "ground_state": {"method": "r²SCAN", "program": "our DFT code", "energy_above_hull_meV_per_atom": 0, "magnetic_order": "none"}, "notes_on_the_results": {"notes": ["The undoped crystal's own electrons and holes change the coefficient by 10 μV/K or more up to 10²⁰ per cm³ at 300 K, up to 10²⁰ at 600 K and up to 10²¹ at 900 K, and the second set's often at heavier doping and lower temperature too. Those values, of which some even have their sign reversed, hang on the overlap, and on giving electrons and holes the same relaxation time. r²SCAN can close a real gap. HSE06 gives these bands no gap.", "The bands have an overlap of 0.04 eV, against an overlap of 0.13 eV without spin–orbit coupling. A narrow gap or an overlap can change much with the method, and these results with it.", "Within 0.3 eV of their bottom, the conduction bands have minima at a point near k = (0.52, 0, 0.06) (4 valleys, with one spin), at a point near k = (0.24, 0.24, 0) (4 valleys, with one spin, 0.03 eV higher) and at a point near k = (0.29, 0.02, 0.56) (16 valleys, with one spin, 0.05 eV higher). Here k is in the reciprocal axes of the conventional cell. Valleys with a barrier of under 15 meV between them count as one. Where the coupling parts the spins, a valley that is named for a point may lie beside it.", "If the real crystal has a gap, even HSE06 may leave it too narrow or closed, since the structure was relaxed without one, which can move the bonds that set it.", "The undoped values hang on the overlap, and the coefficient above all on the assumption that electrons and holes have the same relaxation time. At 600 and 900 K the two sets disagree even in its sign, so the bands alone don't settle it.", "The highest power factor is sought among the dopings of 10¹⁷ to 10²¹ per cm³ that give the coefficient the carriers' own sign, and leave the Fermi level within 0.5 eV of the overlap. At 900 K it is still rising at one of those limits. At 300 K its coefficient is under 100 μV/K in size, so the carriers' own conduction of heat would leave a poor thermoelectric.", "The remaining notes are on the crystal's structure and ground state.", "Only estimates put some other structures of this formula higher, so one may still be lower. They rest partly on a stored DFT result in VASP's r²SCAN, shifted by a fit to the scale of our DFT code's r²SCAN, and partly on a structure that a learned potential relaxed, and DFT didn't.", "The ground state's bands, in r²SCAN, touch or overlap only slightly, and that functional can close a real gap."]}, "run_times": {"this_property": ["Our DFT code, r²SCAN+SOC single point with band energies, 4 runs (4 atoms, 800 k-points): from 16 s (bands at 164 k-points) to 31 s (bands at 260 k-points) on 16 vCPUs, summing to 97 s.", "BoltzTraP2, band interpolation and Boltzmann transport (4 atoms, 8 bands, 713 irreducible k-points): 46 s on 4 vCPUs (AMD EPYC).", "BoltzTraP2, band interpolation and search for valleys (4 atoms, 8 bands, 713 irreducible k-points): 39 s on 4 vCPUs (AMD EPYC).", "Together these used 32 vCPU-minutes."]}}